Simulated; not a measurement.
{"film": "amorphous In₂O₃", "defect": "one added F", "series": "Added F atoms in amorphous In₂O₃, from site to site", "method": "Plane-wave PAW DFT in our DFT code, at the one k-point (¼, ¼, ¼) and at the film's own fixed lattice. r²SCAN found the structures, with the middle of a smooth cutoff at 330 eV in the searches and then at 540 eV. HSE06, DD-PBE0 and HISS are single points at those structures, at 510 eV. DD-PBE0 has 1/ε∞ = 0.243 of exact exchange, by the film's calculated ε∞, and HISS is a double range-separated hybrid. An even number of electrons was relaxed without spin, and then tested for a lower magnetic state in r²SCAN, but not in the hybrids. \"HSE06, relaxed\" is no single point, but has each structure converged again in HSE06. At each charge DFT relaxed starting structures about the site. Where a first round of those gave a form of the wanted sort, with an even number of electrons, a learned potential proposed more. The lowest form of that sort was taken, which needn't be the lowest in the cell. Where hops were searched, it then settled, step by step, into any lower minimum that it reaches with its charge kept, either over less than 0.2 eV or, if that minimum is no hop away, by a way no higher than its lowest hop. The film wasn't annealed about it. Only the ion F⁻ was searched, between the film's atoms or in the place of an O that it pushes out. The first starts lay within about 3.5 Å of the chosen O, and were followed wherever they relaxed to. A formation energy has the Fermi level at the same method's conduction edge, counts F from ½F₂ at rest, and has Kumagai and Oba's correction for a charge's images. The edges are from a 2×2×2 mesh through Γ. Electrons that spread over more than a quarter of the atoms are the band's, and give no value. Atoms' charges and spins, lengths and harmonic wavenumbers are r²SCAN's, the last with all but the defect's own atoms held. A free energy adds the ideal gases, those atoms' modes and an O₂'s spin states, less the chosen O's three modes for each O of the film that those atoms include or replace, and no other change in the film's vibrations or edges. To see whether the glass itself had relaxed, each of r²SCAN's forms was undone and relaxed, which can miss a gain. A form one hop away wasn't, and may include one. It's the end of a hop that was recorded, and others may end lower. In, Ga and Zn count as bonded to O, F or N within 2.65, 2.35 and 2.5 Å, and to Cl within 0.35 more. Two anions are bonded within 2.1 Å, or 2.3 with Cl. A metal's count of O leaves out an added O₂. Its bond to O is broken or made if it passes that length by 0.15 Å on both sides. Coordinates are in Å from the middle of the defect's anions, or from the O that has most of a lone hole, as are a form's distances to the chosen site and to other forms. The film's change leaves out any atom that is added or taken out, with its bonds.", "film's_making": "The film is modelled by 7 cubic, periodic and stoichiometric cells of 180 atoms, with no surface and no hydrogen of their own. A learned potential cooled each from a melt, at 30 K/ps from 1,900 to 700 K, at no pressure. Most compositions were cooled more slowly, but those like this one then tend to crystallise. 5 more of this film's cells were dropped for beginning to crystallise. r²SCAN relaxed the cells to zero pressure, though a cube keeps a shear stress of about 1 GPa, and aged them: it put a vacancy (neutral, and +2) or a proton at each O, or a hydride beside each metal atom, relaxed, undid that and relaxed again, and kept any form that was over 0.04 eV lower with no O–O or metal–metal bond. A wider search can still find lower ones. A sputtered or ALD film isn't made so, and its structure may differ.", "known_errors": "At 30 sites of ten such defects in three compositions, r²SCAN's search was repeated with up to twice the starts and other random shakes. Of their 55 forms, 51 kept their energy within 0.05 eV. The other four differed by 0.3 to 0.5 eV (20 to 35% of r²SCAN's mean gap), two each way, so a search can miss a lower form. In cells four times as large, relaxed again in r²SCAN at the lower cutoff and with no new search, 55 formation energies moved by 0.13 eV, and 39 levels by 0.12 (root mean squares; both about 9% of that gap). Those of charged added O, of two holes and of two trapped electrons moved by up to 0.5. At the same structures, 16 r²SCAN levels differed in VASP by 0.04 eV, and 47 formation energies by 0.08 (root mean squares; 3 and 6% of that gap).", "lab_check": "No energy or level of this defect in an amorphous film was compared with a measurement, so those and their trends with composition are unchecked. In crystals, the enthalpies of making ZnF₂ and GaF₃ from their metals' oxides and F₂, with O₂ given off, were compared with measured ones, at 298 K and with r²SCAN's harmonic modes. HSE06's were 2.5% off (0.05 eV for each F; a root mean square), within our bar of 0.2 eV, r²SCAN's and DD-PBE0's 3%, and HISS's 6%. HSE06's gap of amorphous InGaZnO₄ is 21% under measured ones, and DD-PBE0's and HISS's are 8 to 9% over.", "cell": {"atoms": "In72 O108", "side_Å": 13.45, "film's_density_g/cm³": 6.77}, "site": "cell 6, site 162, an O that was chosen at random, apart from its cell's others", "cell's_gap_eV": {"r²SCAN": 0.92, "HSE06": 1.88, "DD-PBE0": 2.5, "HISS": 2.83, "HSE06, relaxed": 1.95}, "calculated_static_permittivity_in_the_correction": 15.9, "charges": [{"charge": "−1", "starting_structures": "54", "it_is": "a fluoride ion", "its_anions": [{"atom": "F", "its_metals_(and_how_many_O_each_has)": "In at 2.23 Å (5 O), In at 2.40 Å (5 O), In at 2.41 Å (5 O), In at 2.58 Å (4 O)", "Bader_charge_e": -0.82}], "from_the_chosen_site_Å": 2.92, "film's_change": {"furthest_move": "O by 2.90 Å", "move_over_0.5_Å": "5 O", "bonds_broken": "5 In–O", "bonds_made": "4 In–O"}, "atoms_within_3.5_Å_xyz": "F 0.00 0.00 0.00; In -0.80 1.35 1.59; In -1.31 -1.15 -1.65; In 0.51 1.83 -1.48; In 2.21 0.18 1.31; O 2.38 0.83 -0.64; O -0.60 0.52 -2.68; O 0.12 2.83 0.35; O -0.43 -2.80 -0.58; O -1.47 -0.65 2.40; O -2.58 -1.36 0.03; O -2.54 1.45 0.52; O 0.91 0.93 2.72; In -1.33 -2.52 1.39; O 2.65 -1.67 0.54", "its_own_atoms'_wavenumbers_cm⁻¹": [307, 274, 195], "formation_energy_eV": {"r²SCAN": -3.31, "HSE06": -3.3, "DD-PBE0": -3.58, "HISS": -4.16, "HSE06, relaxed": -3.32}, "of_which_the_images'_correction_in_r²SCAN_eV": 0.08, "to_add_for_a_free_energy_eV": {"against": "1 bar of F₂", "100 °C": 0.32}}], "note_on_the_runs": "A run of rough relaxations has up to four, with the time of all and the steps of the longest.", "run_times": ["rough r²SCAN relaxations of a search, in our DFT code, 17 runs (180 to 181 atoms): 83 to 3,148 s each on 4 vCPUs (AMD EPYC, Intel Xeon).", "relaxations with a learned potential, and not DFT (181 atoms): 5 s on one shared H100.", "r²SCAN relaxation and single point, in our DFT code (181 atoms): 460 s on 8 vCPUs (Intel Xeon).", "single points in HSE06, DD-PBE0, HISS, with the search for lower states, in our DFT code (181 atoms): 53 s on one H100.", "HSE06 relaxation and single point, in our DFT code (181 atoms): 31 s on one H100.", "r²SCAN force constants by finite differences, in our DFT code, 2 runs (180 to 181 atoms): 352 to 755 s each on 8 vCPUs (AMD EPYC, Intel Xeon).", "the molecule F₂ in each method, with its modes, in our DFT code (2 atoms): 136 s on 8 vCPUs (AMD EPYC).", "rough r²SCAN relaxations of a search, in our DFT code (180 atoms): 38 s on 8 vCPUs (AMD EPYC).", "r²SCAN relaxation and single point, in our DFT code (180 atoms): 14 s on one H200.", "single points in HSE06, DD-PBE0, HISS, with the search for lower states, in our DFT code (180 atoms): 45 s on one H200.", "HSE06 relaxation and single point, in our DFT code (180 atoms): 21 s on one H200.", "single points in r²SCAN, HSE06, DD-PBE0, HISS, with the search for lower states, in our DFT code (180 atoms): 143 s on one H200.", "single points in HSE06, with the search for lower states, in our DFT code (180 atoms): 47 s on one H200."]}